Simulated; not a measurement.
{"formula": "LiCuIn2Se4", "space_group": "I-4", "property": "orbital make-up of the electronic states", "method": {"name": "r²SCAN+rVV10, with Löwdin's projections of the states", "program": "our DFT code", "known_error": "In our tests on 61 crystals, our DFT code and VASP agreed within 0.05 eV on a centre and 1 point on a share nine times in ten, but another choice of orbitals often changes a share by 10 to 60% of itself, and typically moves a centre by 0.1 eV, or by 0.3 for an early metal's d and 0.7 for a metal's p."}, "notes": ["Our DFT code projects the states on free atoms' orbitals, made orthogonal by Löwdin's method, and our own script averages over energy, so counts and shares are approximate.", "A shell's centre is the mean energy of the middle 80% of its filled states, over all its element's atoms, and its marks are the means around their 10% and 90% points. Its count includes its share of the bonds, so a formally empty shell has one too.", "Energies are from the valence-band top, and states are counted down to −12 eV, or −17 for In 5s, In 5p and Se 4p. A shell may have gaps between its marks, so its centre is a mean and needn't be a level. Weight in a distant band can pull a mark far out, and the centre too.", "The shares of the highest filled and the lowest empty state are means over any states that are degenerate with them. Those within 0.3 eV can differ, since a flatter band nearby can outweigh that state.", "These states are calculated without spin–orbit coupling, which would split In 5p and Se 4p.", "The remaining notes are on the crystal's structure and ground state.", "r²SCAN+rVV10 puts Cu's and Ag's filled d levels too high, so such a compound's gap is typically 0.6 to 1.1 eV too narrow, and can close."], "caution": "Some of these results are doubtful; see the notes after them.", "values": {"filled_shells": {"Cu 3d": {"electrons_per_atom": 9.8, "centre_eV": -1.3, "lower_mark_eV": -3.0, "upper_mark_eV": -0.4}, "In 5s": {"electrons_per_atom": 1.0, "centre_eV": -6.37, "lower_mark_eV": -12.5, "upper_mark_eV": -3.7}, "In 5p": {"electrons_per_atom": 1.6, "centre_eV": null, "lower_mark_eV": null, "upper_mark_eV": -1.7}, "Se 4p": {"electrons_per_atom": 4.7, "centre_eV": -2.95, "lower_mark_eV": -5.3, "upper_mark_eV": -1.0}}, "shares_within_0.3_eV_of_the_valence_band_top_percent": {"Cu 3d": 49, "Se 4p": 46, "In 5p": 1, "the rest": 3}, "shares_within_0.3_eV_of_the_conduction_band_bottom_percent": {"Se 4p": 29, "In 5s": 27, "Cu 3d": 3, "In 5p": 1, "the rest": 40}, "shares_of_the_highest_filled_state_percent": {"Se 4p": 54, "Cu 3d": 42, "the rest": 3}, "shares_of_the_lowest_empty_state_percent": {"In 5s": 29, "Se 4p": 21, "Cu 3d": 1, "the rest": 48}}, "structure": {"cell": {"a": 5.832, "c": 11.72}, "sites": [["Li", "2a", 0, 0, 0], ["Cu", "2c", 0, 0.5, 0.25], ["In", "2b", 0, 0, 0.5], ["In", "2d", 0, 0.5, 0.75], ["Se", "8g", 0.2291, 0.257, 0.1281]], "relaxed_in": "r²SCAN+rVV10", "starting_structure": "a calculated one from the Materials Project"}, "ground_state": {"method": "r²SCAN+rVV10", "program": "our DFT code", "energy_above_hull_meV_per_atom": 5, "magnetic_order": "none"}, "notes_on_the_results": {"notes": ["Part of In 5p lies far down, among the s bands, which pull its lower mark down to −13.0 eV, and can pull its centre too, which comes out at −5.55 eV, so neither is given as a value.", "The rest of the states lies in shells that aren't named, such as most elements' outer s, or in no orbital, as between the atoms. At the conduction-band bottom it is so large that the named shells are a poor description. Most metals' empty p shells aren't projected on, so their neighbours' counts and shares take in part of that weight."]}, "run_times": {"this_property": ["Our DFT code, r²SCAN+rVV10 single point with density of states (8 atoms, 6×6×6 k-mesh, 11×11×11 k-mesh for the density of states): 21 s on 16 vCPUs (AMD EPYC)."]}}